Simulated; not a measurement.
{"formula": "IrO2", "space_group": "P4_2/mnm", "property": "relaxed structure and ground state", "method": {"name": "revPBE+D3", "program": "dft", "in_general": "The crystal is relaxed with density functional theory in a plane-wave PAW code, using revPBE+D3, with spin. That is revPBE, a GGA functional, with the D3(BJ) correction for dispersion forces. DFT starts from a learned potential's guess (PET-MAD or PET-OMat) where that lies near the starting structure, and from the starting structure too where the guess goes far. A few collinear magnetic orders are tried wherever a moment survives, and the relaxation keeps the starting symmetry unless such an order lowers it. All this is at 0 K, for perfectly ordered crystals, without zero-point energy, spin–orbit coupling or a Hubbard U."}, "structure": {"cell": {"a": 4.503, "c": 3.173}, "sites": [["Ir", "2a", 0, 0, 0], ["O", "4f", 0.3084, 0.3084, 0]], "relaxed_in": "revPBE+D3", "starting_structure": "a measured one from the Crystallography Open Database", "before_relaxation": {"space_group": "P4_2/mnm", "cell": {"a": 4.505, "c": 3.159}, "sites": [["Ir", "2a", 0, 0, 0], ["O", "4f", 0.3077, 0.3077, 0]]}}, "values": {"volume_Å3_per_atom": 10.72, "density_g_per_cm3": 11.57, "formation_energy_eV_per_atom": -0.642, "band_gap_eV": 0.0, "magnetic_order": "none"}, "measured": ["Measured at an unlisted temperature: a = 4.505 Å and c = 3.159 Å (Bolzan et al., Acta Crystallographica B, 1997; COD 2101854). The relaxed volume is 0.3% larger. In the measured cell, the relaxed fractional coordinates put every atom within 0.01 Å of its measured place."], "notes_on_the_results": {"notes": ["Relaxed IrO₂: space group P4_2/mnm, 6 atoms in the primitive cell, 10.72 Å³ per atom, 11.57 g/cm³", "Neighbours: Ir has 6 O (2 at 1.96 and 4 at 2.00 Å) [IrO₆ octahedron, angles 75 to 105°]. O has 3 Ir (1 at 1.96 and 2 at 2.00 Å). The shortest Ir–Ir distance is 3.17 Å.", "Formation energy: −0.642 eV per atom, from fcc Ir (space group Fm-3m) and O₂ molecules.", "Magnetism: no moments. No lower state came from starting with parallel or opposed spins. The first, coarse run had moments, which died in the relaxation.", "Band gap (revPBE+D3): none, so it is a metal. The density of states at the Fermi level, averaged over about 0.1 eV, is 0.49 per eV per atom."]}, "run_times": {"this_calculation": ["revPBE+D3 single point, 13 runs: from 3 s (6 atoms, 300 k-points, light settings) to 7 s (12 atoms, 160 k-points, spin-polarised, light settings) on 4 vCPUs, summing to 63 s.", "revPBE+D3 relaxation, 2 runs (6 atoms, 588 k-points, spin-polarised, 6 steps): 7 s each on 4 vCPUs (AMD EPYC).", "revPBE+D3 single point with band energies (6 atoms, 648 k-points, bands at 312 k-points): 4 s on 4 vCPUs (AMD EPYC).", "s-dftd3, D3 dispersion energies at several volumes (6 atoms): 1 s on 4 vCPUs (AMD EPYC).", "Together these used 5.5 vCPU-minutes."]}}